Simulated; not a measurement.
{"formula": "Cu2MnIn", "space_group": "Fm-3m", "property": "magnetic ground state among collinear orders", "method": {"name": "r²SCAN", "program": "dft", "known_error": "On metals of V to Ni other than oxides and halides in our tests, it told rightly whether a magnet has a net moment or is an antiferromagnet in 82 of 96, made strong magnets' net moments 14% too large on average, and gave moments to 13 of 22 that have no magnetic order. Its competing phases and elements may have used any of our builds. Put on one zero, their energies agreed within 0.13 meV per atom in nine of ten, but about one magnetic run in fifty ended in another state."}, "notes": ["The moments are spins alone, and a site's is that within a sphere whose radius is about 0.4 of its atom's shortest bond.", "Moments that are too large can reverse the polarisation's sign, as they do in iron.", "In our tests r²SCAN made most magnetic metals' net moments too large, a few by over half. A weak moment can be several times too large, and even a large one may not be real."], "caution": "Some of these results are doubtful; see the notes after them.", "values": {"magnetic_order": "ferromagnetic", "kind_of_order_is_decided_in_this_method": true, "net_moment_μB_per_formula_unit": 4.02, "magnetisation_T": 0.8, "site_moments_μB": {"Mn": 3.98, "In": -0.04}, "spin_polarisation_at_fermi_level_percent": -23, "list_of_orders": [{"order": "parallel spins", "energy_meV_per_magnetic_atom": 0}, {"order": "spins opposed in all of the Mn–Mn pairs at 4.34 Å, none at 4.41 Å and none at 6.03 Å", "energy_meV_per_magnetic_atom": 49}, {"order": "spins opposed in half of the Mn–Mn pairs at 4.34 Å, none at 4.41 Å and all at 6.03 Å", "energy_meV_per_magnetic_atom": 50}, {"order": "spins opposed in half of the Mn–Mn pairs at 4.34 Å, all at 4.41 Å and none at 6.03 Å", "energy_meV_per_magnetic_atom": 73}]}, "measured": ["Measured: saturation magnetisation 0.77 T (low temperature, T to 0 K).", "Measured: saturation magnetisation 0.77 T (0 K).", "Measured: saturation moment per atom 0.988 μB (L2_1).", "Measured: saturation moment per atom 1 μB."], "structure": {"cell": {"a": 6.171}, "sites": [["Cu", "8c", 0.25, 0.25, 0.25], ["Mn", "4a", 0, 0, 0], ["In", "4b", 0.5, 0.5, 0.5]], "relaxed_in": "r²SCAN", "starting_structure": "a calculated one from the Alexandria database"}, "ground_state": {"method": "r²SCAN", "program": "dft", "energy_above_hull_meV_per_atom": 25}, "notes_on_the_results": {"notes": ["By their coarse meshes of k-points, the list's energies can be several meV off.", "The polarisation is averaged over about 0.1 eV, and is negative since it favours the minority spin.", "The crystal's relaxation began in space group I4/mmm with 4 atoms in the primitive cell, and ended within 0.03 Å of the higher symmetry of space group Fm-3m.", "This is the lowest state found from 11 collinear starts. The list's distances and energies, per Mn, are from rougher runs with fewer k-points, on the structure to which parallel spins first relaxed. With the two compared states relaxed and with the full k-points, the best other state (spins opposed in half of the pairs at 4.34 Å, all at 4.41 Å and none at 6.03 Å) lies 54 meV per Mn higher. The list leaves out further states, from +109 up.", "The best other state, which lay at +73 meV per Mn in the rougher runs, has relaxed into a structure that differs from the ground state's by a strain of up to 3.2%. A start with parallel spins that is relaxed from there reaches no clearly lower form."]}}